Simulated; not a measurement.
{"formula": "AgTa(PO4)2", "space_group": "C2/m", "property": "core-level shift in X-ray photoemission", "of": {"line": "P 2p", "reference": "CoP, in space group 62"}, "method": {"name": "r²SCAN without spin–orbit coupling, with a core electron taken out of one atom in a supercell of 48 atoms, and the valence electrons relaxed (ΔSCF). Our own script subtracts the reference crystal's result", "program": "VASP 6.6.1, with our DFT code and pydefect 0.10.1 for a charged supercell's images", "known_error": "In our tests on 16 lines of oxides with a gap, 11 shifts were 0.4 to 1.5 eV above the measured ones, by 1.1 on average, and the others, which were Ti's and those of the narrow-gap Bi₂O₂Se, were up to 0.8 below them."}, "notes": ["The hole leaves the supercell charged. The screening part includes a correction of +0.76 eV for its periodic images, with the electrons' permittivity of 2.9 to 3.2 that our DFT code gives in r²SCAN.", "Where P is bonded to oxygen or fluorine, as here, its line is less sure than usual. In our tests on oxides, a second code's shifts differed from VASP's by 0.3 to 0.5 eV.", "Counted from the valence band's top, as the known error's measurements of such crystals are too, a shift tells as much of that top as of the atom's charge. Counted from the Fermi level, as most spectra are, the line would lie higher by up to that top's real distance from the conduction band. The top is r²SCAN's, whose error differs between kinds of state, so a small shift between two crystals with unlike tops may be the functional's.", "A positive shift is a higher binding energy than the reference's. The initial-state part is from the level's depth in the ground state, and the screening part is positive where the hole is screened less well than in the reference. Satellites, vibrations and surfaces are left out.", "The level's depth is from the crystal's own cell, and the screening part from two runs of the supercell with the same settings, with the hole and without. There the hole's atom is a species of its own, and the others may have softer PAW files.", "The reference was calculated at its measured structure.", "The remaining notes are on the crystal's structure and ground state.", "r²SCAN puts Cu's and Ag's filled d levels too high, so such a compound's gap is typically 0.8 to 1.5 eV too narrow, and can close.", "With spin–orbit coupling a gap in r²SCAN is usually too narrow, so it needn't be nearer the real one than the gap without."], "values": {"binding_energy_from_the_valence_band_top_eV": 132.35, "binding_energy_shift_eV": 2.85, "initial_state_part_eV": 0.23, "screening_part_eV": 2.62, "counted_from": "the valence band's top", "reference_counted_from": "the Fermi level"}, "structure": {"cell": {"a": 8.653, "b": 5.262, "c": 8.106, "beta": 99.32}, "sites": [["Ag", "2a", 0, 0, 0], ["Ta", "2c", 0, 0, 0.5], ["P", "4i", 0.3159, 0, 0.2907], ["O", "4i", 0.1984, 0, 0.417], ["O", "4i", 0.239, 0, 0.1135], ["O", "8j", 0.0778, 0.2643, 0.6653]], "relaxed_in": "r²SCAN", "starting_structure": "a calculated one from the Alexandria database"}, "ground_state": {"method": "r²SCAN", "program": "our DFT code", "energy_above_hull_meV_per_atom": 13, "magnetic_order": "none"}, "run_times": {"this_property": ["Our DFT code, r²SCAN DFPT permittivity and Born charges with their ground state (12 atoms, 108 k-points, further k-points of its own for the field's response): 15 s on 16 vCPUs (AMD EPYC).", "pydefect, image-charge correction: 2 s on 4 vCPUs (AMD EPYC).", "Its runs, timed or not, include those on its reference."]}}